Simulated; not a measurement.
{"formula": "Ca2Mg2Al15", "space_group": "R-3m", "property": "orbital make-up of the electronic states", "method": {"name": "r²SCAN, with Löwdin's projections of the states", "program": "our DFT code", "known_error": "In our tests on 61 crystals, our DFT code and VASP agreed within 0.05 eV on a centre and 1 point on a share nine times in ten, but another choice of orbitals often changes a share by 10 to 60% of itself, and typically moves a centre by 0.1 eV, or by 0.3 for an early metal's d and 0.7 for a metal's p."}, "notes": ["Our DFT code projects the states on free atoms' orbitals, made orthogonal by Löwdin's method, and our own script averages over energy, so counts and shares are approximate.", "A shell's centre is the mean energy of the middle 80% of its filled states, over all its element's atoms, and its marks are the means around their 10% and 90% points. Its count includes its share of the bonds, so a formally empty shell has one too.", "Energies are from the Fermi level, and states are counted down to −17 eV. A shell may have gaps between its marks, so its centre is a mean and needn't be a level. Weight in a distant band can pull a mark far out, and the centre too.", "Densities of states are of both spins, and are converged to about 5%, except beside narrow peaks and in dips. Those at the Fermi level are averaged over about 0.1 eV, so beside a steep edge they take in its tail.", "The rest of the states lies in shells that aren't named, such as most elements' outer s, or in no orbital, as between the atoms. Most metals' empty p shells aren't projected on, so their neighbours' counts and shares take in part of that weight.", "The empty d shell of Ca is projected on for the shares, and not for the counts.", "The d shell of Ca is wide enough to take in part of the neighbours' states, so its weight at the Fermi level can be too high."], "values": {"filled_shells": {"Al 3p": {"electrons_per_atom": 2.3, "centre_eV": -3.85, "lower_mark_eV": -8.0, "upper_mark_eV": -0.8}}, "states_at_the_fermi_level_per_eV_per_atom": 0.35, "mean_states_per_eV_per_atom_in_ranges_from_the_fermi_level": {"−1.5 to 0 eV": 0.36, "−0.3 to 0 eV": 0.39, "0 to 0.3 eV": 0.4, "0 to 1.5 eV": 0.42}, "shares_at_the_fermi_level_percent": {"Al 3p": 57, "Ca 3d": 9, "the rest": 34}, "states_at_the_fermi_level_per_eV_per_atom_of_its_element": {"Ca 3d": 0.29, "Al 3p": 0.25}}, "structure": {"cell": {"a": 9.455, "c": 13.856}, "sites": [["Ca", "6c", 0, 0, 0.3496], ["Mg", "6c", 0, 0, 0.1034], ["Al", "9d", 0.5, 0, 0.5], ["Al", "18f", 0.2948, 0, 0], ["Al", "18h", 0.1645, 0.8355, 0.4849]], "relaxed_in": "r²SCAN", "starting_structure": "a calculated one from the Alexandria database"}, "ground_state": {"method": "r²SCAN", "program": "our DFT code", "energy_above_hull_meV_per_atom": 19, "magnetic_order": "none"}, "notes_on_the_results": {"notes": ["Within 1.5 eV of the Fermi level the density of states, per eV and atom and averaged over about 0.1 eV, is highest (0.45) at +1.35 eV. Within 1.5 eV of the Fermi level it is lowest (0.30) at −1.30 eV."]}, "run_times": {"this_property": ["Our DFT code, r²SCAN single point with density of states, 2 runs (19 atoms, 5×5×5 k-mesh, 10×10×10 k-mesh for the density of states): 20 to 22 s each on 16 vCPUs (AMD EPYC).", "Of these, the runs added for the analysis of the shells (methods run: r²SCAN) used 5.3 vCPU-minutes.", "Of these, the runs added for the analysis of the Fermi level (methods run: r²SCAN) used 5.9 vCPU-minutes.", "A calculation may also rest on runs that weren't added for it."]}}